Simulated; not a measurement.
{"formula": "CaMg5P4", "space_group": "P-3m1", "property": "orbital make-up of the electronic states", "method": {"name": "r²SCAN, with Löwdin's projections of the states", "program": "our DFT code", "known_error": "In our tests on 61 crystals, our DFT code and VASP agreed within 0.05 eV on a centre and 1 point on a share nine times in ten, but another choice of orbitals often changes a share by 10 to 60% of itself, and typically moves a centre by 0.1 eV, or by 0.3 for an early metal's d and 0.7 for a metal's p."}, "notes": ["Our DFT code projects the states on free atoms' orbitals, made orthogonal by Löwdin's method, and our own script averages over energy, so counts and shares are approximate.", "A shell's centre is the mean energy of the middle 80% of its filled states, over all its element's atoms, and its marks are the means around their 10% and 90% points. Its count includes its share of the bonds, so a formally empty shell has one too.", "Energies are from the valence-band top, and states are counted down to −17 eV. A shell may have gaps between its marks, so its centre is a mean and needn't be a level. Weight in a distant band can pull a mark far out, and the centre too.", "The shares of the highest filled and the lowest empty state are means over any states that are degenerate with them. Those within 0.3 eV can differ, since a flatter band nearby can outweigh that state.", "The empty d shell of Ca is projected on for the shares, and not for the counts.", "The d shell of Ca is wide enough to take in part of the neighbours' states, so its weight in the filled states can be too high.", "The remaining notes are on the crystal's structure and ground state.", "The gap in r²SCAN is typically 20 to 30% too narrow, by our tests."], "caution": "Some of these results are doubtful; see the notes after them.", "structure": {"cell": {"a": 4.188, "c": 13.488}, "sites": [["Ca", "1a", 0, 0, 0], ["Mg", "1b", 0, 0, 0.5], ["Mg", "2d", "1/3", "2/3", 0.1894], ["Mg", "2d", "1/3", "2/3", 0.6709], ["P", "2d", "1/3", "2/3", 0.3864], ["P", "2d", "1/3", "2/3", 0.8684]], "relaxed_in": "r²SCAN", "starting_structure": "a calculated one, made by putting other elements into a structure from the Materials Project or the Crystallography Open Database and relaxing it with the learned potential PET-OMat"}, "values": {"filled_shells": {"P 3p": {"electrons_per_atom": 5.0, "centre_eV": -2.1, "lower_mark_eV": -3.9, "upper_mark_eV": -0.9}}, "shares_within_0.3_eV_of_the_valence_band_top_percent": {"P 3p": 94, "Ca 3d": 2, "the rest": 4}, "shares_within_0.3_eV_of_the_conduction_band_bottom_percent": {"Ca 3d": 49, "P 3p": 4, "the rest": 47}, "shares_of_the_highest_filled_state_percent": {"P 3p": 97, "the rest": 3}, "shares_of_the_lowest_empty_state_percent": {"Ca 3d": 50, "P 3p": 2, "the rest": 48}}, "ground_state": {"method": "r²SCAN", "program": "our DFT code", "energy_above_hull_meV_per_atom": 21, "magnetic_order": "none"}, "notes_on_the_results": {"notes": ["The rest of the states lies in shells that aren't named, such as most elements' outer s, or in no orbital, as between the atoms. At the conduction-band bottom it is so large that the named shells are a poor description. Most metals' empty p shells aren't projected on, so their neighbours' counts and shares take in part of that weight."]}, "run_times": {"this_property": ["Our DFT code, r²SCAN single point with density of states, 2 runs (10 atoms, 147 k-points, 1,125-point k-mesh for the density of states): 8 to 10 s each on 16 vCPUs (AMD EPYC).", "Of these, the runs added for the analysis of the shells (methods run: r²SCAN) used 2.7 vCPU-minutes.", "Of these, the runs added for the analysis of the band edges (methods run: r²SCAN) used 2.1 vCPU-minutes.", "A calculation may also rest on runs that weren't added for it."]}}